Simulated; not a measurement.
{"formula": "CdSnSBr2", "space_group": "Cmcm", "property": "Mössbauer parameters", "of": {"nucleus": "119Sn"}, "method": {"name": "r²SCAN+rVV10", "program": "dft", "known_error": "In our tests its isomer shifts missed 27 measured ones by 0.12 mm/s on average, and its splittings were typically a quarter off, and too large for tin(II)."}, "notes": ["The parameters are for atoms at rest. Velocities are for the γ ray of 23.87 keV. The splitting has the sign of eQVzz, for the excited level's tabulated quadrupole moment Q of −132 mb (Stone, IAEA, INDC(NDS)-0833, 2021).", "The isomer shift is against CaSnO₃ or SnO₂, from the density at the nucleus by a straight line that is fitted to the measured shifts of 27 sites. How well it ranks similar crystals hasn't been tested.", "Spin–orbit coupling is left out, which can move the gradients at and beside Sn. In our tests it moved some heavy elements' by next to nothing, and Bi's in Bi₂Se₃ by over half.", "The remaining notes are on the crystal's structure and ground state.", "The gap in r²SCAN+rVV10 is typically 20 to 30% too narrow, by our tests."], "values": {"sites": {"Sn": {"isomer_shift_mm_per_s": 3.7, "quadrupole_splitting_mm_per_s": -1.41, "Vzz_1e21_V_per_m2": 16.1, "asymmetry": 0.6, "Vzz_axis": "along c"}}}, "structure": {"cell": {"a": 4.044, "b": 13.857, "c": 9.66}, "sites": [["Cd", "4a", 0, 0, 0], ["Sn", "4c", 0, 0.3075, 0.25], ["S", "4c", 0, 0.9326, 0.25], ["Br", "8f", 0, 0.3612, 0.5533]], "relaxed_in": "r²SCAN+rVV10", "starting_structure": "a calculated one from the Open Quantum Materials Database"}, "ground_state": {"method": "r²SCAN+rVV10", "program": "dft", "energy_above_hull_meV_per_atom": 0, "magnetic_order": "none"}, "notes_on_the_results": {"notes": ["By Löwdin's projections, Sn's valence shell holds 1.90 s and 1.61 p electrons, of which the p orbital along the axis of Vzz holds 0.46 electrons, and the two across it 0.58 each on average. These counts move charge from anions to cations, so they compare only between sites with like neighbours, and to about 0.03 electron. In our tests an imbalance of under 0.2 electron followed the gradient poorly. In a few test crystals an s electron was worth about +3.6 mm/s of shift, and a p electron −0.4."]}, "run_times": {"this_property": ["r²SCAN+rVV10 single point with electric field gradients (10 atoms, 144 k-points): 37 s on 4 vCPUs (Intel Xeon).", "r²SCAN+rVV10 single point (10 atoms, 144 k-points): 17 s on 4 vCPUs (AMD EPYC).", "Together these used 3.6 vCPU-minutes."]}}